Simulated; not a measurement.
{"formula": "SrPb2O2Te", "space_group": "P2_1/m", "property": "effective masses", "method": {"name": "r²SCAN+rVV10 without spin–orbit coupling or phonons, as the bare bands' conductivity masses, averaged over each edge's carriers at 300 K", "program": "The DFT code and BoltzTraP2 26.3.1", "known_error": "Without spin–orbit coupling, masses in compounds of Tl, Pb, Bi, Po or At can be far off, and in our tests on two lead chalcogenides were about four times the measured ones or more."}, "notes": ["A carrier's mass is the harmonic mean over directions.", "The distance to the next band is the least at one k-point, among the states within 0.1 eV of the edge.", "Spin–orbit coupling on its heavy atoms can change the masses markedly.", "Coordinates of k are in the reciprocal axes of the conventional cell.", "The remaining notes are on the crystal's structure and ground state.", "Without spin–orbit coupling, the gap in r²SCAN+rVV10 of a compound of Pb, Bi or Po can be far wider than the real one, as it is in PbTe and Bi₂Te₃.", "With spin–orbit coupling a gap in r²SCAN+rVV10 is usually too narrow, so it needn't be nearer the real one than the gap without."], "caution": "Some of these results are doubtful; see the notes after them.", "structure": {"cell": {"a": 7.066, "b": 6.018, "c": 7.171, "beta": 105.67}, "sites": [["Sr", "2e", 0.058, 0.25, 0.3502], ["Pb", "2e", 0.3113, 0.25, 0.8695], ["Pb", "2e", 0.5813, 0.25, 0.4104], ["O", "4f", 0.2123, 0.0039, 0.6324], ["Te", "2e", 0.7727, 0.25, 0.8469]], "relaxed_in": "r²SCAN+rVV10", "starting_structure": "a calculated one from the Alexandria database"}, "values": {"electron_mass_mₑ": 0.52, "electron_masses_by_direction_mₑ": {"at 2° from a": 0.22, "along b": 1.5, "at 2° from the normal to the ab plane": 1.8}, "electron_density_of_states_mass_mₑ": 2.4, "effective_density_of_conduction_states_at_300_K_per_cm3": 9.4e+19, "conduction_bottom_at": "near k = (0.54, 0.13, −0.2)", "distance_to_the_next_conduction_band_eV": 0.3, "hole_mass_mₑ": 0.74, "hole_masses_by_direction_mₑ": {"along b": 0.49, "at 18° from [101]": 0.85, "at 17° from [10−1]": 1.2}, "hole_density_of_states_mass_mₑ": 2.0, "effective_density_of_valence_states_at_300_K_per_cm3": 7.2e+19, "valence_top_at": "near k = (0.01, 0.46, −0.01)", "distance_to_the_next_valence_band_eV": 0.0}, "ground_state": {"method": "r²SCAN+rVV10", "program": "dft", "energy_above_hull_meV_per_atom": 0, "magnetic_order": "none"}, "notes_on_the_results": {"notes": ["HSE06 puts the valence top at zone-boundary point k = (0.5, 0, −0.5), so the holes' masses may differ from these."]}, "run_times": {"this_property": ["r²SCAN+rVV10 single point with band energies, 6 runs (12 atoms, 36 k-points): from 5 s (bands at 63 k-points) to 20 s (bands at 157 k-points) on 16 vCPUs, summing to 77 s.", "r²SCAN+rVV10 single point with band energies (12 atoms, 36 k-points, bands at 2 k-points): 12 s on 4 vCPUs (Intel Xeon).", "BoltzTraP2, band interpolation and Boltzmann transport (12 atoms, 6 bands, 700 irreducible k-points): 37 s on 4 vCPUs (AMD EPYC).", "Together these used 24 vCPU-minutes."]}}